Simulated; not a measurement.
{"formula": "Sr2CuF7", "space_group": "C2/c", "property": "band gap", "method": {"name": "HSE06, without phonons or spin–orbit coupling, but for the values that name the coupling", "program": "dft", "known_error": "In our one test on a compound with trivalent Cu, Ag or Au, the mixed-valent AgO, HSE06's gap was a few tenths of an eV narrower than the measured one, though it often overstates other metals' gaps between d levels."}, "notes": ["If this gap lies between the filled and the empty d levels of Cu, HSE06 may overstate it, since in pyrite it sets such levels over 1 eV farther apart than GW does (Zhang and Jiang, 2021, Front. Chem. 9, 747972).", "HSE06's band edges were sought on its k-mesh, at points where the ground state's bands lie at or near their edges, and where its own levels pointed to a narrower gap. So a place that symmetry doesn't fix is usually taken from those bands, and is only rough.", "Coordinates of k are in the reciprocal axes of the conventional cell."], "caution": "The crystal's structure or ground state is in some doubt; see the notes after the results.", "structure": {"cell": {"a": 12.108, "b": 8.027, "c": 6.413, "beta": 103.98}, "sites": [["Sr", "8f", 0.1633, 0.1568, 0.2419], ["Cu", "4e", 0, 0.7117, 0.25], ["F", "4e", 0, 0.9851, 0.25], ["F", "8f", 0.0259, 0.3001, 0.4893], ["F", "8f", 0.1463, 0.2928, 0.8744], ["F", "8f", 0.2399, 0.0878, 0.6085]], "relaxed_in": "r²SCAN", "starting_structure": "a calculated one from the Alexandria database"}, "values": {"band_gap_eV": 2.9, "gap_type": "indirect, but nearly direct", "valence_top_at": "near k = (0.4, 0, 0.4)", "conduction_bottom_at": "Γ", "least_direct_gap_eV": 2.93, "least_direct_gap_at": "Γ", "band_gap_with_spin_orbit_eV": 2.9}, "ground_state": {"method": "r²SCAN", "program": "dft", "energy_above_hull_meV_per_atom": 77, "band_gap_eV": 0.94, "magnetic_order": "none"}, "notes_on_the_results": {"notes": ["Spin–orbit coupling doesn't change the gap in r²SCAN on this structure, and so is taken not to change HSE06's.", "In hindsight, the test on AgO probably shows no error of HSE06's.", "The remaining notes are on the crystal's structure and ground state.", "The crystal's relaxation moved far from the starting structure."]}, "run_times": {"this_property": ["HSE06 single point with band energies (20 atoms, 60 k-points, bands at 7 k-points): 40 s on 16 vCPUs (AMD EPYC).", "r²SCAN+SOC single point with band energies (20 atoms, 60 k-points, with a search for the band edges over many further k-points): 26 s on 16 vCPUs (AMD EPYC).", "Together these used 18 vCPU-minutes.", "Of these, the runs added for a study of the band edges with spin–orbit coupling (methods run: r²SCAN+SOC) used 6.9 vCPU-minutes.", "A calculation may also rest on runs that weren't added for it."]}}